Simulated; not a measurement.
{"formula": "CuSO4·H2O", "space_group": "P-1", "property": "orbital make-up of the electronic states", "method": {"name": "r²SCAN+U+rVV10 (U = 3 eV on Cu), with Löwdin's projections of the states", "program": "our DFT code", "known_error": "In our tests on eleven compounds of Cr to Ni, VASP's U, which acts on other orbitals than our DFT code's, gave the d states 1 to 9 points more of the valence edge, in one made the lowest empty state another band's, and moved the d states' centre up by up to 0.4 eV and the anion's p down by up to 0.6 in the five where those were compared, while another choice of orbitals often changes a share by 10 to 60% of itself."}, "notes": ["Our DFT code projects the states on free atoms' orbitals, made orthogonal by Löwdin's method, and our own script averages over energy, so counts and shares are approximate.", "A shell's centre is the mean energy of the middle 80% of its filled states, over all its element's atoms, and its marks are the means around their 10% and 90% points. Its count includes its share of the bonds, so a formally empty shell has one too.", "What a shell has below the lowest energy that is counted, as in the 2s bands of N, O and F, is left out, so its count can be short.", "Energies are from the valence-band top, and states are counted down to −12 eV. A shell may have gaps between its marks, so its centre is a mean and needn't be a level. Weight in a distant band can pull a mark far out, and the centre too.", "The U lowers the filled states of the shell that it acts on and raises the empty ones, so these figures depend on its size.", "The shares of the highest filled and the lowest empty state are means over any states that are degenerate with them. Those within 0.3 eV can differ, since a flatter band nearby can outweigh that state.", "The rest of the states lies in shells that aren't named, such as most elements' outer s, or in no orbital, as between the atoms. Most metals' empty p shells aren't projected on, so their neighbours' counts and shares take in part of that weight.", "The remaining notes are on the crystal's structure and ground state.", "In our tests on ten oxides and oxychlorides of divalent Cu, the gap in r²SCAN with a U missed measured ones by 0.4 eV on average, and was from 1.0 too narrow to 0.4 too wide.", "r²SCAN+U+rVV10 can choose the wrong magnetic order, or give one to a crystal that really has none."], "caution": "The crystal's structure or ground state is in some doubt; see the notes after the results.", "structure": {"cell": {"a": 4.996, "b": 5.151, "c": 7.522, "alpha": 109.89, "beta": 107.7, "gamma": 90.97}, "sites": [["Cu", "1a", 0, 0, 0], ["Cu", "1f", 0.5, 0, 0.5], ["H", "2i", -0.0148, 0.7948, 0.3199], ["H", "2i", 0.1801, 0.6308, 0.207], ["S", "2i", 0.3884, 0.6753, 0.7586], ["O", "2i", 0.1414, 0.822, 0.2719], ["O", "2i", 0.2587, 0.7338, 0.9182], ["O", "2i", 0.2787, 0.3962, 0.6084], ["O", "2i", 0.2975, 0.3162, 0.15], ["O", "2i", 0.3339, 0.8961, 0.6726]], "relaxed_in": "r²SCAN+U+rVV10 (U = 3 eV on Cu)", "starting_structure": "a calculated one from the Alexandria database"}, "values": {"filled_shells": {"Cu 3d": {"electrons_per_atom": 9.2, "centre_eV": -3.05, "lower_mark_eV": -5.4, "upper_mark_eV": -1.2}, "H 1s": {"electrons_per_atom": 0.4, "centre_eV": -7.23, "lower_mark_eV": -8.5, "upper_mark_eV": -4.4}, "S 3p": {"electrons_per_atom": 1.2, "centre_eV": -6.27, "lower_mark_eV": -7.6, "upper_mark_eV": -3.0}, "O 2p": {"electrons_per_atom": 4.9, "centre_eV": -3.4, "lower_mark_eV": -7.5, "upper_mark_eV": -0.5}}, "shares_within_0.3_eV_of_the_valence_band_top_percent": {"O 2p": 81, "Cu 3d": 16, "the rest": 2}, "shares_within_0.3_eV_of_the_conduction_band_bottom_percent": {"Cu 3d": 72, "O 2p": 22, "S 3p": 1, "the rest": 5}, "shares_of_the_highest_filled_state_percent": {"O 2p": 86, "Cu 3d": 12, "the rest": 2}, "shares_of_the_lowest_empty_state_percent": {"Cu 3d": 73, "O 2p": 20, "S 3p": 1, "the rest": 6}}, "ground_state": {"method": "r²SCAN+U+rVV10", "program": "our DFT code", "energy_above_hull_meV_per_atom": 0, "magnetic_order": "antiferromagnetic"}, "notes_on_the_results": {"notes": ["The remaining notes are on the crystal's structure and ground state.", "The electrons with a U may settle in several states, and this is the lowest that a search found in this cell."]}, "run_times": {"this_property": ["Our DFT code, r²SCAN+U+rVV10 single point with density of states (36 atoms, 60 k-points, 648-point k-mesh for the density of states, spin-polarised): 5.7 min on 16 vCPUs (Intel Xeon)."]}}